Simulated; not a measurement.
{"fragment": "Si2Cl6", "formula": "Si2Cl6", "covered_by": "Ti*, 24 in the cell, or 17.6 a nm²", "face": "C54-TiSi₂(111)", "about": "Part of a network of reactions for the thermal atomic layer deposition of TiSi2 on itself. The slab was cut from the crystal at rev-vdW-DF2's lattice (a = 4.805, b = 8.267, c = 8.541 Å), and is 6.9 Å thick, with its lowest 42% of atoms held and Si outermost. In rev-vdW-DF2 it had the lowest surface energy of 26 endings of 9 low-index faces that aren't polar, each in its smallest cell, at chemical potentials midway between those of the film's equilibria with its two neighbouring solids. In rev-vdW-DF2's tests of this slab with Cl, CO and an adatom, a finer k-mesh than the energies' moved an energy of adsorption by up to 0.01 eV (1.1%), a wider cell (where the site was the same) by 0.006 eV (0.5%), and more held layers by 0.04 eV (3.5%), where the percentages are of those energies' mean size. The film is taken to be this form of the crystal, though it may grow in another, or be amorphous.", "method": "Plane-wave PAW DFT in our DFT code. rev-vdW-DF2 made the structures and vibrations, from starts that learned potentials proposed, and r²SCAN+rVV10, optB88-vdW and RPBE are single points on those structures. optB88-vdW is close kin to rev-vdW-DF2, so their agreement shows little. RPBE has no dispersion, so it binds large fragments too weakly, to the slab and to each other. A star marks what is adsorbed. Energies are electronic, with no zero-point energy unless they say so. PET-MAD ran with D3 dispersion. The slab is Ti24Si48, with its lowest 30 atoms held, in a cell of 1.36 nm² by 30 Å, with a dipole correction. Its k-mesh is 2×2 shifted for structures and 3×3 for energies, which are extrapolated from a Gaussian smearing of 0.2 eV. Each energy had a search for lower electronic states. rev-vdW-DF2's also tested for a magnet, and the other methods have spin only where it found one. In a bond or a structure the slab's atoms are marked (s) and the layer's (l), and z is from the slab's highest atom under the layer alone. Atoms count as bonded within 1.22 times the sum of their covalent radii plus 0.1 Å, and hollows of different stacking aren't told apart. The layer serves as the surface. Its atoms stay near their places in the lowest arrangement found in which all touch the slab, and none of the slab's moves by over about 1.8 Å. Each energy is taken against that layer alone. Whatever the equation names is added to the whole layer. Whether such a layer would form, or last at a process's temperature, isn't tested here.", "the_layer_alone_in_rev-vdW-DF2": {"copies_by_their_bonds": {"Ti to 2 Si": 6, "Ti to 1 Si": 6, "Ti to 4 Si and 2 Ti": 6, "Ti to 3 Si and 1 Ti": 6}, "contacts_of_bonding_length_between_copies": {"Ti–Ti": 78}, "it_rebuilds_the_face": "It moves atoms of the slab by up to about 0.9 Å."}, "known_errors": ["Against 9 binding energies of H, O and small molecules on Ru, Rh and Ir, derived from measurements, the mean absolute error was 0.33 eV (29% of the mean size) in rev-vdW-DF2, 0.49 (43%) in r²SCAN+rVV10, 0.33 (29%) in optB88-vdW and 0.29 (25%) in RPBE. In rev-vdW-DF2, all of them were too strong. RPBE's error is mostly that of NH₃ and two alkanes, which it binds too weakly or not at all. In rev-vdW-DF2, 7 differences between them of over 0.2 eV (0.61 on average) were 25% off, and 100% had the right sign. So rev-vdW-DF2 missed our pass mark (0.2 eV and 25%, with differences under 50% off and 85% right in sign). Trends between faces are barely tested. No measured case had a halogen, a precursor or a large ligand, or was on Mo or a compound.", "That check is of clean faces. Among spectators only two values were checked, water's binding among O on Ru and CO's barrier to burning among O on Rh (with 0.44 of a layer, against the measured 0.5), and the mean absolute error was 0.18 eV (20% of the mean size) in rev-vdW-DF2, 0.33 (37%) in r²SCAN+rVV10, 0.18 (21%) in optB88-vdW and 0.27 (30%) in RPBE. These are too few for a pass.", "A lower arrangement may exist. A fragment that is no step's reactant has seldom had such a start.", "Of 161 random states and tops on covered faces, a search twice as long from another seed found one lower by over 0.1 eV for 29 (18%), by 1.12 eV at most, and only a higher one for 25. It found one for 1 of the 2 that had none.", "In 14 random cases with no spin in the narrower cells, VASP's r²SCAN+rVV10 gave the saddles' heights over their two ends within 0.008 eV of this program's on average (1.0% of their mean size), and 0.04 eV at worst."], "search": "The learned potential PET-MAD relaxed 112 starts, and then 96 changes to the lowest. The starts brought the free molecule down onto the layer, so a lower form may lie behind a barrier. Another learned potential relaxed the lowest again, with more starts. DFT relaxed 5 of the proposed structures.", "outcome": "No minimum was found in which it and the layer both stay whole. In rev-vdW-DF2 the lowest of the starts that broke gave 6 Cl* + 2 Si*.", "run_times": ["a search for a fragment's layers with the learned potential PET-MAD (104 atoms): 3,936 s on 16 vCPUs (AMD EPYC).", "anneals by molecular dynamics, and relaxations with a learned potential, and not DFT (96 atoms): 111 s on one shared H100.", "relaxations with a learned potential, and not DFT, 2 runs (96 to 104 atoms): 1 to 45 s each on one shared H100.", "rev-vdW-DF2 relaxation of a slab in our DFT code, 9 runs (96 to 104 atoms): 233 to 6,858 s each on 16 vCPUs (AMD EPYC, Intel Xeon).", "rev-vdW-DF2 single point on a slab in our DFT code, with a search for lower electronic states, 3 runs (96 atoms): 366 to 1,410 s each on 16 vCPUs (AMD EPYC, Intel Xeon).", "a search for a fragment's poses with the learned potential PET-MAD (104 atoms): 1,718 s on 16 vCPUs (AMD EPYC).", "r²SCAN+rVV10 single point on a slab in our DFT code, with a search for lower electronic states (96 atoms): 1,316 s on 16 vCPUs (Intel Xeon).", "optB88-vdW single point on a slab in our DFT code, with a search for lower electronic states (96 atoms): 581 s on 16 vCPUs (Intel Xeon).", "RPBE single point on a slab in our DFT code, with a search for lower electronic states (96 atoms): 480 s on 16 vCPUs (Intel Xeon)."]}